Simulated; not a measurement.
{"formula": "Ta4MoS10", "space_group": "Cm", "property": "magnetic moments under pressure", "method": {"name": "r²SCAN+rVV10, from cells of slightly less and more volume with the shape and atoms relaxed, at 0 K", "program": "dft", "known_error": "In our tests of r²SCAN on three strongly magnetic metals, the net moment's fall with pressure was within 12% of the measured one in two of them, but three times too small in YFe₂, and in 29 crystals whose d ln m/d ln V was 1 or more, another meta-GGA found no magnetic order in half, and typically differed by a factor of two in the rest."}, "notes": ["Its molecules, chains or layers are only weakly bound to one another, so the modulus, and any slope per GPa, is rough.", "The values leave out spin–orbit coupling.", "The remaining notes are on the crystal's structure and ground state.", "The magnetic orders were compared without spin–orbit coupling, which is strong on Ta, and can change which is lowest.", "r²SCAN+rVV10 can give a metal moments that are too large, or that the real one lacks, and can choose the wrong order."], "caution": "The crystal's structure or ground state is in some doubt; see the notes after the results.", "values": {"log_moment_slope_with_log_volume": 0.66, "hydrostatic_bulk_modulus_GPa": 39.1}, "structure": {"cell": {"a": 27.616, "b": 3.299, "c": 6.42, "beta": 99.01}, "sites": [["Ta", "2a", 0, 0, 0], ["Ta", "2a", 0.1933, 0, 0.3878], ["Ta", "2a", 0.3977, 0, 0.7957], ["Ta", "2a", 0.7961, 0, 0.5935], ["Mo", "2a", 0.5965, 0, 0.1933], ["S", "2a", 0.048, 0, 0.3491], ["S", "2a", 0.082, 0, 0.9111], ["S", "2a", 0.2448, 0, 0.743], ["S", "2a", 0.2786, 0, 0.3055], ["S", "2a", 0.4475, 0, 0.1471], ["S", "2a", 0.4813, 0, 0.7099], ["S", "2a", 0.6445, 0, 0.5436], ["S", "2a", 0.6786, 0, 0.1038], ["S", "2a", 0.8463, 0, 0.9469], ["S", "2a", 0.8802, 0, 0.5065]], "relaxed_in": "r²SCAN+rVV10", "starting_structure": "a calculated one from the Materials Project"}, "ground_state": {"method": "r²SCAN+rVV10", "program": "dft", "energy_above_hull_meV_per_atom": 0, "magnetic_order": "ferromagnetic", "kind_of_order_is_decided_in_this_method": false}, "notes_on_the_results": {"notes": ["With 2% less and more volume (steps of 0.02 in ln V), and the shape and atoms relaxed, in the same magnetic order, the pressure changes by +0.88 and −0.69 GPa, which is a bulk modulus of 39.1 GPa. Each 1% of volume changes a by 0.24%, b by 0.12% and c by 0.70%, and the angles too.", "The integral of the spin density's size, which is 0.15 μB per atom, changes by −1.41% when squeezed and by +1.25% when stretched, so d ln m/d ln V is 0.66. The net moment changes by −0.013 and +0.011 μB per formula unit.", "The remaining notes are on the crystal's structure and ground state.", "The magnetic order is undecided, since the lowest states are too close to rank with confidence."]}, "run_times": {"this_property": ["r²SCAN+rVV10 relaxation in a fixed cell, 9 runs (15 atoms, 320 k-points, spin-polarised): from 64 s (3 steps) to 3.0 min (5 steps) on 16 vCPUs, summing to 17 min."]}}